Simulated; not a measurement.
{"formula": "Sn2TeI2", "space_group": "R-3m", "property": "orbital make-up of the electronic states", "method": {"name": "r²SCAN+rVV10, with Löwdin's projections of the states", "program": "our DFT code", "known_error": "In our tests on 61 crystals, our DFT code and VASP agreed within 0.05 eV on a centre and 1 point on a share nine times in ten, but another choice of orbitals often changes a share by 10 to 60% of itself, and typically moves a centre by 0.1 eV, or by 0.3 for an early metal's d and 0.7 for a metal's p."}, "notes": ["Our DFT code projects the states on free atoms' orbitals, made orthogonal by Löwdin's method, and our own script averages over energy, so counts and shares are approximate.", "A shell's centre is the mean energy of the middle 80% of its filled states, over all its element's atoms, and its marks are the means around their 10% and 90% points. Its count includes its share of the bonds, so a formally empty shell has one too.", "Energies are from the valence-band top, and states are counted down to −17 eV. A shell may have gaps between its marks, so its centre is a mean and needn't be a level. Weight in a distant band can pull a mark far out, and the centre too.", "The shares of the highest filled and the lowest empty state are means over any states that are degenerate with them. Those within 0.3 eV can differ, since a flatter band nearby can outweigh that state.", "The rest of the states lies in shells that aren't named, such as most elements' outer s, or in no orbital, as between the atoms.", "These states are calculated without spin–orbit coupling, which would split I 5p, Sn 5p and Te 5p.", "The remaining notes are on the crystal's structure and ground state.", "With spin–orbit coupling a gap in r²SCAN+rVV10 is usually too narrow, so it needn't be nearer the real one than the gap without."], "caution": "The crystal's structure or ground state is in some doubt; see the notes after the results.", "values": {"filled_shells": {"Sn 5s": {"electrons_per_atom": 1.9, "centre_eV": -6.12, "lower_mark_eV": -8.7, "upper_mark_eV": -0.9}, "Sn 5p": {"electrons_per_atom": 1.8, "centre_eV": null, "lower_mark_eV": null, "upper_mark_eV": -1.9}, "Te 5s": {"electrons_per_atom": 1.8, "centre_eV": -11.34, "lower_mark_eV": -11.9, "upper_mark_eV": -7.8}, "Te 5p": {"electrons_per_atom": 4.4, "centre_eV": -2.75, "lower_mark_eV": null, "upper_mark_eV": -0.9}, "I 5p": {"electrons_per_atom": 5.2, "centre_eV": -2.81, "lower_mark_eV": -4.7, "upper_mark_eV": -1.2}}, "shares_within_0.3_eV_of_the_valence_band_top_percent": {"Te 5p": 35, "Sn 5s": 27, "I 5p": 23, "Sn 5p": 12, "the rest": 3}, "shares_within_0.3_eV_of_the_conduction_band_bottom_percent": {"Sn 5p": 74, "Te 5s": 10, "I 5p": 6, "Te 5p": 1, "Sn 5s": 1, "the rest": 9}, "shares_of_the_highest_filled_state_percent": {"Te 5p": 34, "Sn 5s": 28, "I 5p": 26, "Sn 5p": 8, "the rest": 4}, "shares_of_the_lowest_empty_state_percent": {"Sn 5p": 75, "Te 5s": 12, "I 5p": 2, "the rest": 11}}, "structure": {"cell": {"a": 4.474, "c": 32.076}, "sites": [["Sn", "6c", 0, 0, 0.3907], ["Te", "3a", 0, 0, 0], ["I", "6c", 0, 0, 0.2178]], "relaxed_in": "r²SCAN+rVV10", "starting_structure": "a calculated one, made by putting other elements into a structure from the Materials Project or the Crystallography Open Database and relaxing it with the learned potential PET-OMat"}, "ground_state": {"method": "r²SCAN+rVV10", "program": "our DFT code", "energy_above_hull_meV_per_atom": 13, "magnetic_order": "none"}, "notes_on_the_results": {"notes": ["Part of Sn 5p lies far down, among the s bands, which pull its lower mark down to −11.2 eV, and can pull its centre too, which comes out at −4.04 eV, so neither is given as a value.", "Part of Te 5p lies far down, among the s bands, which pull its lower mark down to −6.3 eV, so that isn't given as a value.", "The remaining notes are on the crystal's structure and ground state.", "At its size, the gap in r²SCAN+rVV10 is typically 20 to 40% too narrow, by our tests, and can be under half the real one."]}, "run_times": {"this_property": ["Our DFT code, r²SCAN+rVV10 single point with density of states (5 atoms, 7×7×7 k-mesh, 15×15×15 k-mesh for the density of states): 30 s on 16 vCPUs (Intel Xeon)."]}}